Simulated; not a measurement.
{"material": "an amorphous solid of 43.1% SiO₂, 56.9% PbO by moles", "nominal_atomic_percent": {"O": 58.86, "Pb": 23.41, "Si": 17.73}, "how_its_cells_were_made": "The learned potential PET-MAD-S 1.6 cooled 6 melts of about 101 atoms (starting temperature 3800 to 4200 K) at 83 to 91 K/ps, with its pressure corrected to DFT's, to 45% of their starting temperature, and then to 300 K in a few ps. VASP, in r²SCAN+rVV10 without spin, then relaxed each glass's atoms and volume at 0 K. Springs kept the hot anions from pairing. So fast a quench leaves more disorder than a real glass has, and the composition may really crystallise or unmix.", "cell": "Number 1 of 6. One cell's values scatter about the glass's.", "atoms_in_the_cell": {"O": 60, "Pb": 24, "Si": 18}, "structure": {"method": "A learned potential's quench, last relaxed in r²SCAN+rVV10 by our DFT code.", "cubic_cell_side_angstrom": 11.826, "positions_angstrom": {"O": [[4.59, 4.07, 9.61], [8.64, 0.84, 6.94], [11.18, 7.45, 1.7], [11.49, 10.71, 9.74], [6.63, 5.07, 6.68], [10.66, 0.98, 5.31], [8.32, 4.09, 0.69], [7.42, 10.59, 2.37], [4.23, 1.6, 8.77], [0.92, 7.53, 9.31], [5.74, 8.59, 9.72], [5.56, 6.49, 4.13], [0.67, 3.27, 3.8], [5.89, 0.1, 5.9], [6.99, 8.79, 4.22], [2.67, 10.2, 2.09], [10.54, 10.87, 7.25], [5.04, 11.01, 1.27], [7.07, 0.98, 1.09], [4.5, 11.07, 3.8], [4.5, 8.62, 5.45], [1.0, 5.56, 2.5], [3.82, 3.65, 7.08], [1.99, 0.44, 9.45], [0.65, 11.06, 3.73], [8.25, 6.62, 8.11], [3.02, 8.94, 8.56], [2.55, 6.48, 7.46], [7.12, 2.93, 5.4], [11.24, 1.55, 7.8], [10.03, 9.11, 0.1], [10.41, 8.56, 8.61], [9.1, 6.6, 0.26], [3.33, 6.7, 10.03], [2.41, 5.11, 4.75], [1.45, 3.64, 9.4], [4.39, 11.35, 10.16], [8.8, 3.72, 7.39], [8.1, 1.57, 10.18], [7.11, 5.58, 10.67], [3.32, 1.83, 11.3], [2.06, 0.94, 2.5], [0.45, 8.35, 6.81], [6.27, 2.85, 7.94], [4.81, 8.69, 2.47], [6.78, 6.08, 1.49], [9.35, 9.98, 4.01], [3.02, 3.81, 2.56], [8.67, 6.2, 5.4], [8.64, 8.2, 2.24], [11.64, 7.1, 4.31], [0.38, 11.16, 1.1], [3.94, 1.6, 4.7], [9.31, 2.84, 3.45], [7.24, 10.56, 11.57], [6.61, 7.6, 6.38], [3.39, 11.26, 6.24], [10.2, 5.32, 2.89], [11.13, 6.09, 7.76], [8.86, 10.6, 9.31]], "Pb": [[4.55, 3.93, 4.94], [7.83, 4.93, 3.56], [2.17, 7.48, 5.31], [7.89, 8.59, 10.27], [10.35, 3.43, 1.64], [4.65, 6.55, 2.06], [7.68, 0.87, 4.8], [7.05, 0.4, 8.58], [10.13, 8.21, 5.54], [10.39, 11.8, 3.16], [6.7, 2.7, 11.44], [1.58, 10.74, 7.69], [3.94, 1.86, 1.82], [0.42, 9.43, 11.51], [1.53, 1.27, 4.82], [5.55, 6.27, 9.08], [0.22, 1.75, 9.88], [9.18, 0.02, 11.38], [4.11, 9.33, 10.93], [1.49, 4.39, 7.3], [10.51, 3.5, 5.2], [2.81, 4.31, 10.97], [9.53, 5.04, 9.05], [5.02, 9.76, 7.37]], "Si": [[10.27, 0.65, 6.87], [7.77, 5.6, 0.31], [11.64, 7.57, 8.1], [5.83, 7.88, 4.93], [4.43, 0.12, 5.19], [3.47, 0.83, 10.02], [1.78, 4.41, 3.4], [7.29, 3.57, 6.87], [9.73, 7.87, 1.07], [2.5, 7.39, 8.83], [4.26, 10.17, 2.49], [4.66, 3.09, 8.33], [1.44, 11.26, 2.3], [8.07, 9.38, 3.2], [6.66, 11.25, 1.08], [10.33, 10.2, 8.74], [11.45, 6.37, 2.89], [7.65, 6.38, 6.64]]}}, "density": {"method": "The volume that VASP's r²SCAN+rVV10 gave after the learned potential's quench.", "known_error": "It was 4% from the measured density (root mean square) in 45 oxide glasses and dense films.", "g_per_cm3": 6.46}, "thermal_conductivity": {"method": "Calculated by the harmonic theory of Allen and Feldman, in r²SCAN+rVV10 without spin, by our plane-wave PAW DFT code. That relaxed the cell's atoms again at its volume, to 0.003 eV/Å, and found its force constants by perturbation theory, at 500 eV and Γ. They were interpolated to 4×4×4 wavevectors, with the long-ranged forces of the Born charges. A mode's diffusivity sums its couplings to the others by the heat flux, and we gave that sum's delta function a Gaussian's standard deviation of 1 meV, which is four spacings of the lower half of the modes. The modes have Bose–Einstein statistics, and the structure is frozen at every temperature. Anharmonicity, the long free paths of sound waves, any electrons' heat and a film's interfaces are left out.", "known_error": "It usually reads low, and it failed its check on films. For about 55 bulk oxide glasses at room temperature, it gave a median 0.8 of the measured value, and 0.65 to 1.1 for eight in ten. About a quarter of those were measured as diffusivities, which we multiplied by our own heat capacities. For 19 oxide and nitride films the median was 0.8 too, but that range was 0.5 to 1.6, and it predicted the changes between one laboratory's films no better than assuming none. In–Zn and In–Ga–Zn oxides read 0.45 to 0.75, and no oxide of Hf or Zr could be checked. Other temperatures are nearly unchecked, and the cold values can be much lower still, as Si₃N₄'s was at 100 K.", "at_300_k_w_per_m_k": 0.395, "along_x_y_and_z_at_300_k_w_per_m_k": [0.435, 0.412, 0.338], "by_temperature_w_per_m_k": {"100 K": 0.237, "150 K": 0.299, "200 K": 0.342, "250 K": 0.372, "300 K": 0.395, "400 K": 0.426, "500 K": 0.444, "600 K": 0.456}}, "dielectric_response": {"method": "Perturbation theory in r²SCAN+rVV10 by our DFT code, on a shifted 2×2×2 mesh, with the ions' part from the harmonic modes at Γ. One soft mode can dominate that part in a cell.", "known_error": "These weren't themselves checked against measurements. In 356 oxide cells both constants were a median 2% above those of a method in VASP, whose static constant erred by about 25% against measured oxides. That one was 1.6 to 1.8 times too high for five of nine films with much La or Zr, and only 0.4 to 0.6 of the four highest measured constants, those of Nb₂O₅, SrTa₂O₆, LaLuO₃ and a bismuth borate.", "electronic_dielectric_constant": 3.88, "static_dielectric_constant": 16.9, "mean_born_charges_e": {"O": -2.17, "Pb": 2.9, "Si": 3.36}}, "run_times": ["r²SCAN+rVV10 relaxation, perturbation theory with a field and Allen–Feldman sums in our DFT code (102 atoms): 685 s on 16 vCPUs (AMD EPYC)."]}